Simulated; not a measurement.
{"formula": "Na2Sm2Ti3O10", "space_group": "I4/mmm", "property": "band gap", "method": {"name": "HSE06, without phonons or spin–orbit coupling", "program": "our DFT code", "known_error": "In our tests on 25 oxides of early transition metals to which it gave 2 to 4 eV, HSE06 missed the measured gap, mostly an edge of absorption, by 0.4 eV on average, and was usually too wide."}, "notes": ["Real 4f levels can lie within the gap, and absorb light below it.", "Coordinates of k are in the reciprocal axes of the conventional cell.", "The remaining notes are on the crystal's structure and ground state.", "Sm is calculated as trivalent, with its 4f electrons held in the core, so their moment and levels are left out. Its PAW file is pslibrary's, regenerated with an added f projector that was set by agreement with VASP.", "Sm's empty 4f level may really lie below the conduction band, and narrow the gap."], "values": {"band_gap_eV": 3.64, "gap_type": "indirect", "valence_top_at": "zone-boundary point k = (0.5, 0.5, 0)", "conduction_bottom_at": "Γ", "least_direct_gap_eV": 4.01, "least_direct_gap_at": "Γ"}, "structure": {"cell": {"a": 3.802, "c": 28.394}, "sites": [["Na", "4e", 0, 0, 0.288], ["Sm", "4e", 0, 0, 0.4247], ["Ti", "2a", 0, 0, 0], ["Ti", "4e", 0, 0, 0.1464], ["O", "4c", 0, 0.5, 0], ["O", "4e", 0, 0, 0.0674], ["O", "4e", 0, 0, 0.2079], ["O", "8g", 0, 0.5, 0.131]], "relaxed_in": "r²SCAN", "starting_structure": "a calculated one from the Materials Project"}, "ground_state": {"method": "r²SCAN", "program": "our DFT code", "energy_above_hull_meV_per_atom": 46, "band_gap_eV": 2.55, "magnetic_order_without_4f_moments": "none"}, "run_times": {"this_property": ["Our DFT code, HSE06 single point with band energies (17 atoms, 49 k-points, bands at 5 k-points): 98 s on 16 vCPUs (AMD EPYC)."]}}